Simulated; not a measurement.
{"formula": "Ta5Ru", "space_group": "P4/mmm", "property": "relaxed structure and formation energy", "method": {"name": "r²SCAN", "program": "dft", "known_error": "On alloys and other crystals with few anions or none in our tests, it missed measured formation enthalpies by 0.05 eV per atom and volumes by 1.5% on average. Its competing phases and elements may have used any of our builds. Put on one zero, their energies agreed within 0.13 meV per atom in nine of ten, but about one magnetic run in fifty ended in another state."}, "notes": ["A learned potential took the relaxation's first steps, and DFT finished it. No distortion of lower symmetry was looked for, except any that an order of spins or orbitals brings, so the crystal may be unstable against one.", "The values with spin–orbit coupling rest on a further run, with no atom moved. All the others leave it out.", "The hull is built from a list of measured and predicted phases of these elements, in the same method. Most of those were relaxed by a learned potential and then loosely by DFT, which in a few left the potential's cell as it was.", "In our tests the cohesive energies of 22 transition metals missed by 0.4 eV per atom on average, and a compound carries its elements' errors in proportion.", "The states at the Fermi level are averaged over about 0.1 eV.", "A label such as Ta1 counts that element's sites, in the structure's order.", "The formation energy is relative to bcc Ta and hcp Ru."], "structure": {"cell": {"a": 3.22, "c": 9.949}, "sites": [["Ta", "1a", 0, 0, 0], ["Ta", "2g", 0, 0, 0.3415], ["Ta", "2h", 0.5, 0.5, 0.1699], ["Ru", "1d", 0.5, 0.5, 0.5]], "relaxed_in": "r²SCAN", "before_relaxation": {"source": "a calculated one from the Alexandria database", "space_group": "P4/mmm", "cell": {"a": 3.243, "c": 9.95}, "sites": [["Ta", "1a", 0, 0, 0], ["Ta", "2g", 0, 0, 0.3411], ["Ta", "2h", 0.5, 0.5, 0.1693], ["Ru", "1d", 0.5, 0.5, 0.5]]}}, "values": {"formation_energy_eV_per_atom": -0.21, "energy_above_hull_meV_per_atom": 20, "cohesive_energy_eV_per_atom": 7.89, "band_gap_eV": 0.0, "states_at_fermi_level_per_eV_per_atom": 0.72, "unenhanced_sommerfeld_coefficient_mJ_per_K2_per_mol_of_atoms": 1.69, "density_g_per_cm3": 16.19, "volume_Å3_per_atom": 17.2, "magnetic_order": "none", "formation_energy_with_spin_orbit_eV_per_atom": -0.216, "band_gap_with_spin_orbit_eV": 0.0, "states_at_fermi_level_with_spin_orbit_per_eV_per_atom": 0.74, "dimensions_of_bonding": 3, "is_polar": false, "nearest_neighbours_Å": {"Ta–Ru": 2.77, "Ta–Ta": 2.84}, "neighbours": {"Ta1": "14 Ta (8 at 2.84, 4 at 3.22 and 2 at 3.40 Å)", "Ta2": "4 Ru at 2.77 Å and 10 Ta at 2.85 to 3.40 Å", "Ta3": "13 Ta (8 at 2.84 to 2.85 and 5 at 3.22 to 3.38 Å) and 1 Ru at 3.28 Å", "Ru": "10 Ta (8 at 2.77 and 2 at 3.28 Å) and 4 Ru at 3.22 Å"}, "lowest_mixture_of_other_formulas": [{"formula": "Ta4Ru", "space_group": "I4/m", "share_of_atoms": 0.625, "formation_energy_eV_per_atom": -0.255, "structure_is_from": "Alexandria"}, {"formula": "Ta8Ru", "space_group": "I4/mmm", "share_of_atoms": 0.375, "formation_energy_eV_per_atom": -0.148, "structure_is_from": "Alexandria"}], "energy_above_that_mixture_meV_per_atom": 5}, "notes_on_the_results": {"notes": ["The crystal lies 20 meV per atom above another structure of this formula, one from Alexandria in space group C2/m. That structure has a formation energy of −0.229 eV per atom and 17.1 Å³ per atom, and is listed with 6 atoms in its primitive cell. On its own mesh of k-points, that structure's gap is zero in r²SCAN.", "No lower state came from starting with parallel or opposed spins."]}, "run_times": {"relaxation_and_ground_state": ["The learned potential PET-MAD, first guess at the structure, which DFT may not use (6 atoms): 16 s on 4 vCPUs (Intel Xeon).", "r²SCAN single point, 13 runs: from 7 s (6 atoms, 324 k-points, light settings) to 30 s (12 atoms, 200 k-points, spin-polarised, light settings) on 4 vCPUs, summing to 2.8 min.", "r²SCAN relaxation (6 atoms, 384 k-points, 5 steps): 17 s on 4 vCPUs (AMD EPYC).", "r²SCAN single point with band energies (6 atoms, 432 k-points, bands at 211 k-points): 17 s on 4 vCPUs (AMD EPYC).", "r²SCAN single point with density of states (6 atoms, 243 k-points, 1,944-point k-mesh for the density of states): 11 s on 4 vCPUs (AMD EPYC).", "r²SCAN+SOC single point with density of states (6 atoms, 243 k-points, 1,944-point k-mesh for the density of states): 11 s on 16 vCPUs (AMD EPYC).", "Together these used 18 vCPU-minutes."]}}